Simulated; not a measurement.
{"formula": "BaIn", "space_group": "Pmma", "property": "plasma frequency and Fermi velocity", "method": {"name": "r²SCAN", "program": "The DFT code and BoltzTraP2 26.3.1", "known_error": "In our tests on 28 metals, its plasma frequencies missed the measured ones by 13% in the median and were mostly too high, most of all in the magnets Fe and FeSn, at 1.7 and 2.6 times the measured."}, "notes": ["BoltzTraP2 interpolated the bands from 612 irreducible k-points. The sums over the Fermi surface are at 300 K, without spin–orbit coupling. The plasma frequency is Drude's, unscreened. All electrons are taken to have one mean free path λ, which isn't calculated. Correlations that make electrons heavier are left out."], "structure": {"cell": {"a": 5.553, "b": 4.226, "c": 6.327}, "sites": [["Ba", "2e", 0.25, 0, 0.1967], ["In", "2f", 0.25, 0.5, 0.6571]], "relaxed_in": "r²SCAN", "starting_structure": "a calculated one from the Alexandria database"}, "values": {"plasma_frequency_eV": 3.38, "rms_fermi_velocity_1e5_m_per_s": 6.14, "resistivity_times_mean_free_path_1e-16_ohm_m2": 27.4, "lowest_plasma_frequency_eV": 1.95, "highest_plasma_frequency_eV": 5.01, "resistivity_times_mean_free_path_along_best_axis_1e-16_ohm_m2": 12.6, "resistivity_times_mean_free_path_along_worst_axis_1e-16_ohm_m2": 81.6}, "ground_state": {"method": "r²SCAN", "program": "dft", "energy_above_hull_meV_per_atom": 28, "magnetic_order": "none"}, "notes_on_the_results": {"notes": ["The plasma frequency is 5.01 eV along b, 2.32 along a and 1.95 along c, with a root mean square of 3.38. On their own k-mesh, these sums have 0.43 states per eV and atom at the Fermi level.", "The resistivity times λ is 12.6 × 10⁻¹⁶ Ω m² along b, 56.9 along a and 81.6 along c, with a harmonic mean of 27.4.", "The remaining notes are on the crystal's structure and ground state.", "The crystal lies 28 meV per atom above another structure of this formula, one from the Materials Project in space group Cmcm."]}, "run_times": {"this_property": ["r²SCAN single point with band energies, 4 runs (4 atoms, 300 k-points): from 12 s (bands at 96 k-points) to 18 s (bands at 320 k-points) on 4 vCPUs (Intel Xeon), summing to 63 s.", "r²SCAN single point with band energies (4 atoms, 300 k-points, bands at 612 k-points): 8 s on 16 vCPUs (AMD EPYC).", "BoltzTraP2, band interpolation and Boltzmann transport, 3 runs (4 atoms): from 3 s (3 bands, 96 irreducible k-points) to 4 s (4 bands, 612 irreducible k-points) on 4 vCPUs (AMD EPYC), summing to 10 s.", "Together these used 7.0 vCPU-minutes."]}}